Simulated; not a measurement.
{"material": "amorphous Ta₀.₉Sc₀.₁O₂.₄ on Ga₂AsP", "family": "amorphous insulators on silicon, germanium and other cubic channels", "design": {"channel": "Ga2AsP", "host": "Ta", "guest": "Sc", "share": 0.1, "nitrogen": 0}, "what": "one cell of amorphous Ta₀.₉Sc₀.₁O₂.₄", "formula": "Sc3Ta27O72", "method": "Quenched from the melt with the learned potential PET-MAD, which also gave the vibrations, and relaxed with its cell in r²SCAN (our DFT code). The gap with vibrations is from one snapshot, so its difference from the gap at rest is noisy. A gap is at Γ. It passes over one filled level for every 20 anions, and up to as many empty ones that are spread over fewer than ten atoms. The optical permittivity is from r²SCAN in VASP.", "check_against_measurements": {"summary": "This method failed its check, against internal photoemission from one group on 12 channels and photoemission from seven groups on silicon. Between channels, a change in the insulator's conduction edge over the channel's valence edge was 0.68 eV off (root mean square), where 0.5 was allowed and predicting no change gives 0.70. A change of insulator was 0.69 eV off for electrons, against 0.64, and 0.87 for holes, against 0.92. Without silica, both were about twice as far off as predicting no change. Against internal photoemission, the conduction edges of insulators other than silica lay 0.5 eV too low on silicon, on average, and 0.5 eV too high on germanium. Barriers for holes were 0.7 eV too high on average, and Al₂O₃'s and HfO₂'s on silicon 0.9 to 2.3 eV too high. Nine of the alloy channels weren't compared, SiGe among them. The channel's gap, which the barrier for electrons subtracts, is unchecked, as are the density, the permittivity and the bonds.", "properties": {}}, "caveats": ["By our own rule, a cell is partly crystallised if its cations' strongest Bragg peak is over half a perfect crystal's. Glassy ones have 0.15 to 0.4 of it, and some lie between.", "The hybrid's gaps of these glasses can miss those of real films by about 2 eV either way. Silica's is 9.9 eV against a measured 8.9 (Afanas'ev and Stesmans, 2000)."], "quench_ps": 13.8, "partly_crystallised": false, "density_g_cm3": 6.131, "optical_permittivity_zz": 3.706, "gap_ev": {"r2scan": 4.149, "hse06": 5.233, "dielectric_dependent_pbe0": 6.186, "dielectric_dependent_pbe0_with_vibrations": 5.928}, "cations": {"Sc": {"anions_around": 5.333, "median_bond_angstrom": 2.072}, "Ta": {"anions_around": 5.519, "median_bond_angstrom": 1.943}}, "largest_force_left_ev_angstrom": 0.067, "structure_from_learned_potential": {"lattice_angstrom": [[11.844, 0.0, 0.0], [0.0, 11.844, 0.0], [0.0, 0.0, 11.844]], "sites_fractional": [["O", 0.7302, 0.874, 0.1608], ["Ta", 0.2945, 0.7159, 0.5827], ["Ta", 0.7038, 0.1399, 0.268], ["O", 0.4001, 0.6946, 0.9259], ["Ta", 0.0296, 0.0257, 0.3248], ["O", 0.0054, 0.3467, 0.8571], ["O", 0.019, 0.1832, 0.6635], ["Ta", 0.4376, 0.4768, 0.463], ["O", 0.0185, 0.742, 0.1506], ["O", 0.3148, 0.5039, 0.3695], ["Ta", 0.4277, 0.2175, 0.5333], ["O", 0.3847, 0.3374, 0.1578], ["O", 0.4052, 0.5787, 0.135], ["O", 0.2109, 0.7116, 0.0075], ["O", 0.9487, 0.7376, 0.6001], ["Ta", 0.7855, 0.7772, 0.6202], ["O", 0.0318, 0.7936, 0.822], ["O", 0.5478, 0.995, 0.0028], ["Ta", 0.2463, 0.6843, 0.8477], ["O", 0.8002, 0.6543, 0.0555], ["O", 0.4147, 0.6271, 0.5247], ["Ta", 0.1003, 0.9289, 0.8331], ["O", 0.3305, 0.893, 0.0498], ["O", 0.7787, 0.9798, 0.9678], ["O", 0.4148, 0.3805, 0.5876], ["O", 0.8157, 0.4777, 0.8892], ["O", 0.8095, 0.9136, 0.7071], ["O", 0.7793, 0.1993, 0.3888], ["O", 0.1524, 0.3381, 0.0831], ["O", 0.8882, 0.9608, 0.3266], ["Ta", 0.7446, 0.8615, 0.3228], ["O", 0.5847, 0.5103, 0.406], ["Ta", 0.2981, 0.4626, 0.116], ["O", 0.5801, 0.2297, 0.2443], ["O", 0.9986, 0.5841, 0.3248], ["O", 0.6263, 0.7442, 0.3414], ["O", 0.1818, 0.5215, 0.2046], ["Ta", 0.9085, 0.6154, 0.1777], ["O", 0.8297, 0.1567, 0.8197], ["Ta", 0.6581, 0.8863, 0.0217], ["O", 0.2464, 0.1192, 0.0357], ["O", 0.6665, 0.7771, 0.9054], ["O", 0.0994, 0.0413, 0.4661], ["O", 0.2737, 0.762, 0.2038], ["O", 0.5322, 0.7877, 0.0984], ["Ta", 0.8645, 0.1157, 0.9877], ["Ta", 0.3827, 0.9739, 0.7258], ["O", 0.2131, 0.0335, 0.7368], ["O", 0.1038, 0.5868, 0.8497], ["Ta", 0.8526, 0.332, 0.8384], ["Ta", 0.3896, 0.7314, 0.0845], ["O", 0.2596, 0.4874, 0.9661], ["Ta", 0.7513, 0.625, 0.9046], ["O", 0.0311, 0.9687, 0.6685], ["O", 0.2006, 0.6896, 0.4526], ["Ta", 0.3866, 0.0332, 0.0202], ["O", 0.419, 0.1227, 0.4056], ["O", 0.4333, 0.0927, 0.1609], ["Ta", 0.1382, 0.105, 0.6102], ["O", 0.1156, 0.9199, 0.9934], ["O", 0.8333, 0.7293, 0.295], ["O", 0.3256, 0.868, 0.5977], ["O", 0.7576, 0.8573, 0.4887], ["O", 0.6529, 0.0021, 0.3223], ["Ta", 0.41, 0.2116, 0.2652], ["Ta", 0.1577, 0.56, 0.364], ["O", 0.1656, 0.686, 0.6794], ["O", 0.974, 0.029, 0.865], ["Sc", 0.5286, 0.708, 0.791], ["O", 0.8251, 0.3883, 0.4809], ["Ta", 0.7521, 0.2638, 0.5448], ["Ta", 0.1413, 0.1911, 0.1301], ["O", 0.8165, 0.1222, 0.5916], ["Sc", 0.9343, 0.508, 0.4913], ["Ta", 0.8941, 0.049, 0.7103], ["Ta", 0.002, 0.6503, 0.7227], ["O", 0.4901, 0.8738, 0.7665], ["O", 0.0096, 0.1382, 0.0483], ["O", 0.2621, 0.1978, 0.5693], ["O", 0.6482, 0.7218, 0.6665], ["Ta", 0.149, 0.8208, 0.1177], ["O", 0.1033, 0.4619, 0.4675], ["O", 0.981, 0.5159, 0.0836], ["Ta", 0.7065, 0.6092, 0.3659], ["O", 0.123, 0.9482, 0.2265], ["O", 0.6112, 0.5755, 0.8655], ["O", 0.7853, 0.5282, 0.2537], ["O", 0.3634, 0.6584, 0.7297], ["Sc", 0.0832, 0.4554, 0.9622], ["O", 0.5944, 0.246, 0.543], ["O", 0.9696, 0.5142, 0.657], ["O", 0.0282, 0.1652, 0.2611], ["O", 0.388, 0.0601, 0.8627], ["O", 0.4328, 0.3241, 0.3904], ["O", 0.7945, 0.1194, 0.1399], ["O", 0.4465, 0.0877, 0.6365], ["O", 0.7799, 0.3276, 0.6931], ["O", 0.248, 0.1904, 0.2537], ["O", 0.79, 0.6221, 0.4979], ["O", 0.2518, 0.8432, 0.821], ["O", 0.845, 0.6772, 0.7812], ["O", 0.8124, 0.2699, 0.9828]]}, "structure_after_r2scan": {"lattice_angstrom": [[11.668, -0.381, 0.268], [-0.381, 12.191, 0.264], [0.268, 0.264, 11.777]], "sites_fractional": [["O", 0.7282, 0.866, 0.1642], ["Ta", 0.3033, 0.7121, 0.5829], ["Ta", 0.7084, 0.1319, 0.2754], ["O", 0.3971, 0.7219, 0.9349], ["Ta", 0.0326, 0.0144, 0.3227], ["O", 0.9884, 0.3671, 0.8555], ["O", 0.0228, 0.1757, 0.6572], ["Ta", 0.4332, 0.4729, 0.4623], ["O", 0.9943, 0.7489, 0.1318], ["O", 0.33, 0.5247, 0.3577], ["Ta", 0.4311, 0.214, 0.5197], ["O", 0.4056, 0.3567, 0.1398], ["O", 0.4027, 0.5854, 0.1262], ["O", 0.2029, 0.7218, 0.0107], ["O", 0.9497, 0.7512, 0.6079], ["Ta", 0.7902, 0.7891, 0.6341], ["O", 0.0281, 0.7951, 0.8234], ["O", 0.5401, 0.978, 0.0059], ["Ta", 0.2424, 0.6851, 0.8544], ["O", 0.7856, 0.6303, 0.0662], ["O", 0.4093, 0.6062, 0.5413], ["Ta", 0.0992, 0.9285, 0.8319], ["O", 0.3206, 0.8954, 0.0873], ["O", 0.7715, 0.9858, 0.9724], ["O", 0.4134, 0.3633, 0.5817], ["O", 0.7806, 0.4682, 0.8896], ["O", 0.8015, 0.9178, 0.7182], ["O", 0.7877, 0.1885, 0.3916], ["O", 0.1742, 0.3406, 0.0531], ["O", 0.8858, 0.9534, 0.3253], ["Ta", 0.7363, 0.8556, 0.3275], ["O", 0.5865, 0.506, 0.4163], ["Ta", 0.304, 0.4636, 0.0971], ["O", 0.595, 0.2254, 0.2434], ["O", 0.0142, 0.6007, 0.3095], ["O", 0.6227, 0.7386, 0.3685], ["O", 0.19, 0.4967, 0.2006], ["Ta", 0.9065, 0.6091, 0.1797], ["O", 0.8418, 0.163, 0.8219], ["Ta", 0.6542, 0.8788, 0.0282], ["O", 0.2419, 0.1088, 0.031], ["O", 0.6709, 0.7728, 0.9184], ["O", 0.0975, 0.0358, 0.4626], ["O", 0.2395, 0.7268, 0.214], ["O", 0.5208, 0.79, 0.1187], ["Ta", 0.864, 0.1194, 0.988], ["Ta", 0.3859, 0.9635, 0.7239], ["O", 0.2164, 0.0286, 0.7268], ["O", 0.0883, 0.5963, 0.8576], ["Ta", 0.8345, 0.3349, 0.8412], ["Ta", 0.3757, 0.7351, 0.0942], ["O", 0.2603, 0.5222, 0.9507], ["Ta", 0.7355, 0.614, 0.9172], ["O", 0.0252, 0.9681, 0.6726], ["O", 0.2229, 0.6984, 0.4489], ["Ta", 0.3876, 0.0291, 0.0211], ["O", 0.4218, 0.1319, 0.3869], ["O", 0.4399, 0.1267, 0.1281], ["Ta", 0.1391, 0.0973, 0.6028], ["O", 0.1148, 0.9202, 0.9943], ["O", 0.8249, 0.7256, 0.2941], ["O", 0.3453, 0.8601, 0.5961], ["O", 0.7654, 0.8526, 0.4945], ["O", 0.651, 0.9907, 0.3272], ["Ta", 0.4219, 0.2298, 0.2478], ["Ta", 0.1794, 0.5827, 0.3426], ["O", 0.1681, 0.6894, 0.6828], ["O", 0.9732, 0.0252, 0.869], ["Sc", 0.5278, 0.7175, 0.8022], ["O", 0.8529, 0.3744, 0.4813], ["Ta", 0.7591, 0.2577, 0.5457], ["Ta", 0.1504, 0.1954, 0.1142], ["O", 0.811, 0.1213, 0.6031], ["Sc", 0.9457, 0.5112, 0.4831], ["Ta", 0.8958, 0.0538, 0.7182], ["Ta", 0.9966, 0.6547, 0.7252], ["O", 0.5024, 0.8816, 0.7641], ["O", 0.0127, 0.1621, 0.03], ["O", 0.2623, 0.1936, 0.553], ["O", 0.6505, 0.7176, 0.6766], ["Ta", 0.1371, 0.8207, 0.1185], ["O", 0.1152, 0.4891, 0.4563], ["O", 0.98, 0.5149, 0.087], ["Ta", 0.7147, 0.6108, 0.3798], ["O", 0.1238, 0.9275, 0.2386], ["O", 0.5866, 0.5813, 0.8865], ["O", 0.7941, 0.5204, 0.2781], ["O", 0.3653, 0.6655, 0.742], ["Sc", 0.0794, 0.4598, 0.9618], ["O", 0.5996, 0.2468, 0.5275], ["O", 0.9702, 0.528, 0.6514], ["O", 0.0387, 0.1468, 0.2436], ["O", 0.3865, 0.0452, 0.8624], ["O", 0.4272, 0.3319, 0.3766], ["O", 0.8038, 0.1133, 0.1477], ["O", 0.4409, 0.0858, 0.6263], ["O", 0.7689, 0.3199, 0.6949], ["O", 0.2571, 0.2035, 0.2348], ["O", 0.7988, 0.6101, 0.5054], ["O", 0.2527, 0.8467, 0.818], ["O", 0.8402, 0.6702, 0.7925], ["O", 0.7931, 0.2591, 0.9843]]}, "run_times": ["r²SCAN and HSE06 on the channel's crystal in our DFT code (8 atoms): 49 s on 16 vCPUs (AMD EPYC).", "melt, quench and vibrations of the glass with PET-MAD, 6 runs (102 atoms): 1,667 to 2,326 s each on 4 vCPUs (AMD EPYC).", "r²SCAN relaxation of the glass in our DFT code, 6 runs (102 atoms): 134 to 610 s each on 16 vCPUs (AMD EPYC, Intel Xeon).", "levels of the glass in our DFT code, once with HSE06 and twice with dielectric-dependent PBE0, 6 runs (102 atoms): 219 to 523 s each on 16 vCPUs (AMD EPYC, Intel Xeon).", "melt and quench of the insulator on the channel with PET-MAD, 10 runs (222 atoms): 832 to 2,370 s each on 16 vCPUs (AMD EPYC).", "r²SCAN relaxation of the stack in our DFT code, 10 runs (222 atoms): 191 to 592 s each on 16 vCPUs (AMD EPYC, Intel Xeon)."]}